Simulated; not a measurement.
{"formula": "Cs2PtNpO6", "space_group": "I4/mmm", "property": "band gap", "method": {"name": "HSE06, without phonons or spin–orbit coupling", "program": "dft", "known_error": "We have no test on such magnets, and in our tests on four magnetic dioxides of actinides HSE06 missed the measured gap by 0.3 eV on average."}, "notes": ["Whether the gap is direct is judged in the zone of the magnetic cell, which is twice as large as the crystal's primitive cell and folds its bands.", "HSE06 with spin–orbit coupling isn't set up here for magnets.", "Spin–orbit coupling, which is left out, splits a partly filled f shell, and may change this gap markedly.", "The remaining notes are on the crystal's structure and ground state.", "A partly filled 5f shell has several states in r²SCAN, and a calculation can end in one that is up to 0.1 eV per atom above the lowest, with another gap and another ranking of the magnetic orders.", "The ground state's moments on neptunium are the spins alone, without the orbital moments that spin–orbit coupling brings. The real moments on neptunium, and their order, may be quite different, or they may vanish.", "r²SCAN puts the filled 5f levels of neptunium too high and the empty ones too low, so the real gap may be much wider than r²SCAN's, as it was by 1.5 to 2 eV in our tests of three dioxides.", "The ground state's two gaps alone don't show whether spin–orbit coupling has inverted the bands.", "The magnetic orders were compared without spin–orbit coupling, which is strong on Pt, and can change which is lowest.", "r²SCAN can choose the wrong magnetic order, or give one to a crystal that really has none."], "caution": "Some of these results are doubtful; see the notes after them.", "values": {"band_gap_eV": 1.56, "gap_type": "indirect", "least_direct_gap_eV": 1.6, "band_gap_with_spin_orbit_eV": null}, "structure": {"cell": {"a": 5.83, "c": 11.048}, "sites": [["Cs", "4d", 0, 0.5, 0.25], ["Pt", "2a", 0, 0, 0], ["Np", "2b", 0, 0, 0.5], ["O", "4e", 0, 0, 0.3329], ["O", "8h", 0.2323, 0.2323, 0]], "relaxed_in": "r²SCAN", "starting_structure": "a calculated one from the Alexandria database"}, "ground_state": {"method": "r²SCAN", "program": "dft", "energy_above_hull_meV_per_atom": 79, "band_gap_eV": 0.34, "band_gap_with_spin_orbit_eV": 0.28, "magnetic_order": "antiferromagnetic"}, "notes_on_the_results": {"notes": ["HSE06's state is the lower of two that were found with the d or f orbitals filled differently, by 84 meV per atom.", "HSE06 can hold up moments and open a false gap in a compound of a 4d or 5d metal that is really a metal, as many ruthenates and molybdates are.", "The remaining notes are on the crystal's structure and ground state.", "A distortion to a lower symmetry strains the crystal by up to 1.1% and shifts atoms by up to 0.09 Å, which is averaged out in the structure that is given."]}, "run_times": {"this_property": ["HSE06 single point with band energies, 2 runs (20 atoms, 3×3×3 k-mesh, bands at 5 k-points, spin-polarised): 5.8 to 13 min each on 16 vCPUs (Intel Xeon).", "PBEsol+U single point, 4 runs (20 atoms, 8 k-points, spin-polarised): 19 to 25 s each on 4 vCPUs (Intel Xeon), summing to 86 s.", "PBEsol+U search for the lowest filling of the orbitals (20 atoms, 8 k-points, spin-polarised, light settings): 73 s on 4 vCPUs (Intel Xeon).", "Together these used 5.1 vCPU-hours."]}}